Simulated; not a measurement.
{"formula": "Cu6Fe2SnS8", "space_group": "P-4m2", "property": "surface energy and band edges", "of": {"face": "(2 0 1)", "terminations": ["Cu6FeSn, with 8 S at 0.77 Å beneath it as cut", "Fe, with 8 S at 0.77 Å beneath it as cut"]}, "method": {"name": "r²SCAN on a slab", "program": "dft"}, "notes": ["The slab's two sides differ, so its energy and stress are their means, and any pair of numbers is in the order of the terminations.", "The slab is bare and stoichiometric. A learned potential (PET-OMat) chose its cut.", "The values leave out spin–orbit coupling.", "The remaining notes are on the crystal's structure and ground state.", "r²SCAN can choose the wrong magnetic order, or give one to a crystal that really has none."], "caution": "Some of these results are doubtful; see the notes after them.", "values": {"mean_surface_energy_J_per_m2": null, "ionisation_energy_eV": null, "electron_affinity_eV": null}, "structure": {"cell": {"a": 7.555, "c": 5.341}, "sites": [["Cu", "2g", 0, 0.5, 0.5035], ["Cu", "4h", 0.2515, 0.2515, 0], ["Fe", "1a", 0, 0, 0], ["Fe", "1d", 0, 0, 0.5], ["Sn", "1c", 0.5, 0.5, 0.5], ["S", "4j", 0.2427, 0, 0.251], ["S", "4k", 0.2358, 0.5, 0.242]], "relaxed_in": "r²SCAN", "starting_structure": "a measured one from the Crystallography Open Database", "slab": {"atoms": 102, "thickness_A": 18.5, "surface_cell": {"a": 7.56, "b": 13.08, "gamma": 90.0}}}, "ground_state": {"method": "r²SCAN", "program": "dft", "energy_above_hull_meV_per_atom": 9, "magnetic_order": "ferrimagnetic"}, "notes_on_the_results": {"notes": ["As cut, the slab seems to have an electric field inside, from a polar cut or from charge that passes between its sides, and it wasn't relaxed. Another termination of this face needn't have one. Such a field tilts a slab's levels, and makes its energy depend on its thickness. So its figures are unreliable, and none is given as a value.", "The cut breaks 6.1 Cu–S (2.26 to 2.34 Å), 2.0 Fe–S (2.27 Å) and 1.0 Sn–S (2.43 Å) bonds per nm², besides 2.0 Cu–Fe (2.69 Å) and 1.0 Fe–Fe (2.67 Å) contacts, for the two new faces together.", "The remaining notes are on the crystal's structure and ground state.", "Calculated moments can open a gap as narrow as this crystal's in one that is really a metal, as r²SCAN's do in TaSe₂, though a real gap may also be wider."], "on_the_method": {"known_error": "None applies, since it gives no value."}}, "run_times": {"this_property": ["The learned potential PET-OMat, first guess at the structure, which DFT may not use (17 atoms): 8 s on 4 vCPUs (Intel Xeon).", "The learned potential PET-OMat, screening and relaxations of candidate slabs, 4 runs (at most 96 atoms): from 49 s (1 face) to 5.3 min (12 faces) on 16 vCPUs, summing to 8.7 min.", "r²SCAN relaxation in a fixed cell, 8 runs (spin-polarised, cell with vacuum): from 75 s (34 atoms, 15 k-points, 6 steps) to 6.5 min (85 atoms, 16 k-points, 5 steps) on 16 vCPUs (AMD EPYC), summing to 22 min.", "r²SCAN single point, 21 runs (spin-polarised): from 22 s (34 atoms, 6 k-points, cell with vacuum) to 14 min (102 atoms, 40 k-points, cell with vacuum) on 16 vCPUs (AMD EPYC), summing to 1.7 h.", "r²SCAN single point, 3 runs (17 atoms, spin-polarised): from 73 s (120 k-points) to 1.8 min (132 k-points) on 4 vCPUs (AMD EPYC), summing to 4.7 min.", "r²SCAN single point with band energies (51 atoms, 18 k-points, bands at 18 k-points, spin-polarised, cell with vacuum): 2.6 min on 16 vCPUs (AMD EPYC).", "r²SCAN single point with band energies, 2 runs (17 atoms, bands at 1 k-point, spin-polarised): 20 s (36 k-points) and 28 s (64 k-points) on 4 vCPUs (AMD EPYC).", "HSE06 single point with band energies (17 atoms, 36 k-points, bands at 5 k-points, spin-polarised): 75 s on 16 vCPUs (AMD EPYC).", "HSE06 single point, 3 runs (spin-polarised, cell with vacuum): from 3.6 min (34 atoms, 6 k-points) to 13 min (51 atoms, 9 k-points) on 16 vCPUs (AMD EPYC), summing to 22 min.", "Together these used 42 vCPU-hours.", "These runs were for 5 cuts of its faces together."]}}